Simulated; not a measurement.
{"formula": "Tc2O5F4", "space_group": "P2_1/c", "property": "relaxed structure and formation energy", "method": {"name": "r²SCAN+rVV10", "program": "dft", "known_error": "On crystals of molecules or chains in our tests, it missed measured formation enthalpies by 0.07 eV per atom and volumes by 3% on average; but in 131 F-rich crystals, r²SCAN+rVV10, mostly without a U, made every volume smaller than the measured one, by 6% on average. Its competing phases and elements may have used any of our builds. Put on one zero, their energies agreed within 0.13 meV per atom in nine of ten, but about one magnetic run in fifty ended in another state."}, "notes": ["A learned potential took the relaxation's first steps, and DFT finished it. No distortion of lower symmetry was looked for, except any that an order of spins or orbitals brings, so the crystal may be unstable against one.", "The hull is built from a list of measured and predicted phases of these elements, in the same method. Most of those were relaxed by a learned potential and then loosely by DFT, which in a few left the potential's cell as it was.", "In our tests the cohesive energies of 22 transition metals missed by 0.4 eV per atom on average, and a compound carries its elements' errors in proportion.", "The density takes Tc's mass number as 98.", "A label such as Tc1 counts that element's sites, in the structure's order.", "The formation energy is relative to hcp Tc, O₂ molecules and F₂ molecules.", "Our list of phases has no other structure of this formula, so none was compared.", "Technetium has no stable isotope, so this crystal is radioactive.", "The gap in r²SCAN+rVV10 is typically 20 to 30% too narrow, by our tests."], "structure": {"cell": {"a": 7.974, "b": 14.567, "c": 5.241, "beta": 90.87}, "sites": [["Tc", "4e", 0.1236, 0.1242, 0.1772], ["Tc", "4e", 0.375, 0.643, 0.9845], ["O", "4e", 0.0512, 0.5942, 0.4844], ["O", "4e", 0.1466, 0.0548, 0.4301], ["O", "4e", 0.2892, 0.1072, 0.9905], ["O", "4e", 0.3874, 0.5939, 0.7019], ["O", "4e", 0.3981, 0.5557, 0.1833], ["F", "4e", 0.1113, 0.2454, 0.2759], ["F", "4e", 0.1452, 0.6559, 0.9926], ["F", "4e", 0.3472, 0.7299, 0.3015], ["F", "4e", 0.409, 0.1884, 0.487]], "relaxed_in": "r²SCAN+rVV10", "before_relaxation": {"source": "a measured one from the Crystallography Open Database", "space_group": "P2_1/c", "cell": {"a": 8.201, "b": 14.583, "c": 5.305, "beta": 90.13}, "sites": [["Tc", "4e", 0.1259, 0.1258, 0.1771], ["Tc", "4e", 0.3723, 0.6444, 0.9826], ["O", "4e", 0.0465, 0.5969, 0.4849], ["O", "4e", 0.1408, 0.0569, 0.4295], ["O", "4e", 0.2883, 0.1043, 0.9941], ["O", "4e", 0.3828, 0.5919, 0.7084], ["O", "4e", 0.3897, 0.5573, 0.1813], ["F", "4e", 0.1193, 0.245, 0.2769], ["F", "4e", 0.1503, 0.6593, 0.9935], ["F", "4e", 0.3538, 0.7311, 0.2957], ["F", "4e", 0.4137, 0.1834, 0.4941]]}}, "values": {"formation_energy_eV_per_atom": -1.777, "energy_above_hull_meV_per_atom": 6, "cohesive_energy_eV_per_atom": 4.6, "band_gap_eV": 2.4, "gap_is_direct": false, "least_direct_gap_eV": 2.45, "density_g_per_cm3": 3.84, "volume_Å3_per_atom": 13.83, "magnetic_order": "none", "dimensions_of_bonding": 1, "is_polar": false, "nearest_neighbours_Å": {"Tc–O": 1.65, "Tc–F": 1.84}, "neighbours": {"Tc1": "3 O (1 at 1.67 and 2 at 1.68 Å) and 1 F at 1.84 Å [TcO₃F tetrahedron]", "Tc2": "2 O at 1.65 Å (103° apart) and 4 F (1 at 1.84, 1 at 1.85 and 2 at 2.10 Å) [TcO₂F₄ octahedron, uneven bonds, angles 79 to 103°]", "O1, O2, O3, O4 and O5": "1 Tc at 1.65 to 1.68 Å", "F1, F2 and F4": "1 Tc at 1.84 to 1.85 Å", "F3": "2 Tc at 2.10 Å (152° apart)"}, "lowest_mixture_of_other_formulas": [{"formula": "TcO2F3", "space_group": "P2_1/c", "share_of_atoms": 0.545, "formation_energy_eV_per_atom": -1.927, "structure_is_by_analogy": true}, {"formula": "TcO3F", "space_group": "P2_1/c", "share_of_atoms": 0.455, "formation_energy_eV_per_atom": -1.611, "structure_is_from": "the Materials Project"}], "energy_above_that_mixture_meV_per_atom": 6}, "measured": ["Measured at 133 K: a = 8.201 Å, b = 14.583 Å, c = 5.305 Å and β = 90.13° (Supeł et al., Inorganic Chemistry, 2007; COD 4339752). The relaxed volume is 4.1% smaller. In the measured cell, the relaxed fractional coordinates put every atom within 0.10 Å of its measured place.", "Measured: volume 14.42 Å³/atom (133 K, diffraction)."], "notes_on_the_results": {"notes": ["Through its 3 O and 1 F, Tc1 shares no corner. Through its 2 O and 4 F, Tc2 shares corners with 2 Tc (Tc–F–Tc 152°).", "The strongest bonds, judged by their lengths, form chains and separate TcO₃F groups, and the shortest contact between those is F–F at 2.62 Å. That joins two of one kind of part, and not parts of different kinds.", "The relaxed crystal is itself among the listed phases, one from the Materials Project, and the Materials Project or the COD lists a sample in its space group.", "No moments survive from a start with parallel spins.", "The band gap is indirect, from the zone-boundary point k = (0.5, 0, −0.5) to the zone-boundary point k = (0.5, 0.5, 0). The least direct gap lies at the zone-boundary point k = (0.5, 0.5, 0). Here k is in the reciprocal axes of the conventional cell."]}, "run_times": {"relaxation_and_ground_state": ["The learned potential PET-MAD, first guess at the structure, which DFT may not use (44 atoms): 17 s on 4 vCPUs (Intel Xeon).", "r²SCAN+rVV10 single point (44 atoms, 16 k-points, spin-polarised): 17 s on 16 vCPUs (AMD EPYC).", "r²SCAN+rVV10 relaxation, 2 runs (44 atoms): 27 s (72 k-points, 2 steps) and 31 s (16 k-points, 9 steps) on 16 vCPUs (AMD EPYC).", "r²SCAN+rVV10 single point with band energies, 2 runs (44 atoms, 24 k-points): 19 s (bands at 27 k-points) and 34 s (bands at 57 k-points) on 16 vCPUs (AMD EPYC).", "Together these used 35 vCPU-minutes."]}}